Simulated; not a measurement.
{"material": "amorphous SiO₂/largely crystalline HfO₂ with an oxide layer of 50% Ga and 50% Lu", "family": "dipole layers between amorphous silica and largely crystalline hafnia", "design": {"dopant": "Ga", "codopant": "Lu", "share": 50}, "added_cations_1e14_per_cm2": {"Ga": 3.63, "Lu": 3.63}, "method": "Learned potentials made this structure. NEP89 quenched the two films, and PET-MAD relaxed them, and then, with every mass set to 25 u, melted the middle of the stack at 5000 K, held it at 3200 K for 4.5 ps, cooled it to 1400 K in 9 ps and then to 100 K, and relaxed it. r²SCAN at 500 eV (PAW, Γ point, dipole correction) then relaxed it for up to 12 steps, towards 0.12 eV/Å. Atoms tagged 0 stayed where the potentials put them, and those tagged 2 moved as one body. The undoped stacks' and crystalline oxides' values were calculated beforehand in the DFT code, with the same PAW files. A threshold shift is the vacuum step of a blank, which is the same stack with a layer of HfO₂, less this stack's.", "check_against_measurements": "This method missed its check: for six elements, differences between mean shifts were 0.32 V off, where 0.25 was allowed and predicting no change gives 0.44. That supports a large change's direction, and not its size. The other quantities are unchecked. No measured shift was compared for Ga. No measured shift was compared for Lu.", "limits": "There is no silicon channel, gate metal or fixed charge, and the layer was put at the interface by hand. The potentials have no explicit long-range electrostatics. PET-MAD's energies favour large dipoles more than r²SCAN's do, so it probably exaggerates differences between layers. The slab's free faces can set its gap. The melt's height is fixed by an assumed volume for each oxide, which the added thickness mostly repeats.", "note": "This is one small glass. Its step scatters from glass to glass by 0.6 to 1.2 V, depending on the layer, so only the mean of many is a prediction. A state's shares are as the DFT code divides it among the atoms, and another division would give other shares.", "zero_of_the_shifts": "The blank only adds HfO₂ to HfO₂, which should shift nothing, yet its vacuum step lies 0.26 ± 0.05 V from that of the stack with no layer, for an unknown cause. So the zero of these shifts is unsure by about that much, and those from the blank were mostly more negative than the measured ones.", "threshold_shift_of_all_cells_V": {"mean": 0.022, "standard_error": 0.071, "cells": 127, "mean_from_the_stack_with_no_layer": 0.288}, "r2SCAN": {"vacuum_step_hafnia_less_silica_eV": -1.766, "slab_gap_eV": 3.942, "highest_filled_state_shares": {"Si": 0.02, "O": 0.93, "Hf": 0.0, "Lu": 0.04, "Ga": 0.01}, "lowest_empty_state_shares": {"Si": 0.01, "O": 0.5, "Hf": 0.36, "Lu": 0.05, "Ga": 0.08}, "threshold_shift_V": 0.915, "largest_force_left_eV_per_angstrom": 0.071, "dopants": {"Ga": {"effective_coordination_number": 4.27, "oxygen_bond_angstrom": 1.892, "share_of_its_oxygens_on_Si": 0.29, "share_of_its_oxygens_on_Hf": 0.65}, "Lu": {"effective_coordination_number": 5.07, "oxygen_bond_angstrom": 2.208, "share_of_its_oxygens_on_Si": 0.4, "share_of_its_oxygens_on_Hf": 0.65}}, "Si_O_Si_bridges": 41, "oxygens_on_one_Si": 14, "O_O_bonds": 0}, "structure_from_the_learned_potentials": {"cell_angstrom": [10.5, 10.5, 29.0], "elements": "Si O Si O O O O O O Si O O O O Si Si O Si O Si O O O O Si O Si Si O O Si O O Si Si Si O O O Si O Si O O O Si Si Si Si O O O O O O O O O O O Si Si O O Si O O Si O O O O O O O Hf Hf O O Hf O O O Hf O O Hf O Hf O O Hf O Hf O O Hf Hf O O Hf O O Hf O O O O Hf Hf Hf O O O O O Hf O Hf O O O O O O O O Hf Hf O O O Hf Hf Hf O O O O O O Hf Hf O O Lu O O Ga O O O Ga O Lu Ga O O Lu Lu Ga O O O", "tags": "00010100001101010001111001111001111101100101001000011001000111011110001111212111112121212121211111221211212122221112212222211211122122121222122211111111111111111111", "positions_angstrom": [[9.522, 5.212, 6.503], [1.116, 10.161, 7.714], [8.882, 2.516, 6.496], [1.315, 0.148, 11.76], [2.77, 6.05, 5.671], [7.848, 2.802, 12.757], [8.828, 3.955, 5.72], [6.67, 3.954, 9.069], [2.35, 8.626, 5.789], [1.227, 9.735, 6.124], [0.26, 9.023, 13.324], [2.538, 8.356, 12.418], [7.623, 1.512, 6.229], [4.282, 8.248, 10.229], [9.323, 7.994, 6.443], [3.492, 4.486, 9.224], [2.025, 3.406, 5.408], [4.542, 7.228, 8.954], [2.175, 1.933, 7.459], [2.655, 0.942, 11.341], [8.472, 1.268, 10.605], [0.145, 1.088, 9.299], [2.403, 2.439, 11.916], [5.944, 7.46, 8.135], [6.15, 8.318, 6.755], [3.92, 10.49, 11.865], [9.54, 5.267, 11.331], [10.052, 7.968, 9.61], [2.794, 0.831, 9.731], [8.635, 5.38, 7.871], [1.447, 2.0, 6.002], [7.036, 0.281, 12.586], [6.058, 2.108, 10.965], [7.569, 1.132, 15.775], [10.214, 6.248, 16.204], [1.94, 4.062, 11.825], [1.71, 0.561, 5.281], [4.247, 3.11, 9.479], [5.076, 8.374, 12.853], [3.375, 7.465, 6.239], [9.518, 6.581, 5.661], [7.389, 1.601, 11.784], [7.717, 8.217, 6.335], [4.478, 5.733, 9.498], [3.365, 7.484, 7.864], [2.111, 4.739, 6.385], [1.107, 9.055, 11.912], [8.258, 4.146, 8.846], [6.875, 0.624, 7.396], [3.033, 4.495, 7.68], [9.944, 7.774, 7.949], [6.52, 6.825, 17.502], [2.692, 4.649, 13.129], [5.924, 9.937, 6.848], [8.842, 2.826, 8.094], [9.26, 9.312, 10.048], [4.935, 7.755, 5.784], [0.576, 4.932, 6.883], [10.242, 9.147, 5.755], [0.946, 8.328, 10.463], [9.155, 0.347, 9.487], [5.78, 2.664, 9.497], [5.98, 1.523, 8.388], [9.664, 6.608, 10.387], [4.035, 8.771, 11.744], [8.951, 4.187, 10.279], [6.092, 1.221, 15.229], [1.67, 0.915, 8.611], [10.326, 1.927, 6.125], [8.086, 10.448, 8.241], [2.319, 4.564, 10.327], [8.479, 10.323, 15.199], [7.58, 0.631, 17.355], [0.682, 9.442, 15.928], [1.45, 4.589, 23.714], [1.145, 9.937, 17.821], [8.455, 6.034, 22.184], [3.057, 8.892, 16.761], [8.333, 2.522, 15.66], [10.328, 7.325, 19.453], [0.3, 6.178, 17.762], [9.802, 8.864, 18.296], [6.698, 2.198, 21.708], [10.289, 2.073, 19.565], [1.443, 2.145, 23.652], [5.676, 9.148, 16.121], [3.198, 3.441, 23.291], [1.485, 6.056, 20.011], [6.7, 3.448, 23.295], [1.45, 0.746, 19.918], [4.953, 9.839, 23.711], [3.186, 1.824, 19.345], [10.196, 7.441, 21.693], [3.214, 7.338, 19.624], [8.457, 1.141, 20.017], [1.622, 8.554, 19.273], [10.093, 2.81, 16.509], [4.588, 7.527, 16.834], [6.703, 10.168, 21.898], [8.455, 9.846, 23.709], [6.699, 0.642, 19.175], [3.203, 4.912, 21.899], [3.567, 0.289, 14.844], [6.522, 7.332, 19.57], [10.199, 10.167, 21.887], [2.613, 0.935, 17.443], [3.197, 2.191, 21.703], [8.532, 5.584, 12.534], [4.953, 0.782, 22.189], [10.202, 8.695, 23.277], [1.45, 0.779, 22.176], [10.191, 2.195, 21.697], [8.811, 7.095, 16.238], [7.103, 9.215, 19.079], [8.44, 6.589, 19.867], [8.451, 2.153, 23.66], [4.953, 6.03, 22.188], [9.482, 4.785, 15.958], [3.204, 8.693, 23.281], [6.713, 7.446, 21.702], [3.206, 7.439, 21.698], [3.204, 10.164, 21.89], [4.947, 4.591, 23.719], [10.425, 1.115, 17.733], [1.588, 3.224, 19.612], [1.452, 7.398, 23.646], [4.878, 0.89, 20.111], [1.881, 4.67, 18.26], [7.506, 5.257, 16.451], [8.462, 7.402, 23.659], [6.702, 4.919, 21.905], [5.071, 1.298, 17.728], [8.45, 0.786, 22.182], [1.452, 6.025, 22.18], [4.385, 5.003, 14.119], [4.945, 2.148, 23.665], [1.467, 3.656, 16.558], [4.958, 7.399, 23.657], [8.452, 4.596, 23.716], [10.201, 4.912, 21.895], [3.239, 6.22, 17.916], [6.708, 8.696, 23.287], [10.198, 3.442, 23.287], [1.453, 9.839, 23.702], [4.713, 8.35, 18.802], [2.092, 8.188, 14.789], [6.532, 5.137, 14.814], [6.564, 3.925, 17.501], [5.041, 3.094, 17.077], [0.457, 1.565, 14.929], [4.962, 6.203, 20.135], [4.183, 3.455, 15.449], [10.255, 10.367, 14.612], [0.869, 6.613, 15.205], [7.987, 8.942, 17.012], [4.294, 10.477, 16.563], [3.682, 3.516, 18.318], [5.442, 4.703, 12.542], [5.509, 10.232, 13.798], [2.494, 2.049, 15.385], [7.18, 4.471, 12.985], [3.912, 6.764, 15.09], [0.398, 4.564, 11.926], [9.776, 3.541, 18.372]]}, "structure_after_r2SCAN": {"cell_angstrom": [10.5, 10.5, 29.0], "elements": "Si O Si O O O O O O Si O O O O Si Si O Si O Si O O O O Si O Si Si O O Si O O Si Si Si O O O Si O Si O O O Si Si Si Si O O O O O O O O O O O Si Si O O Si O O Si O O O O O O O Hf Hf O O Hf O O O Hf O O Hf O Hf O O Hf O Hf O O Hf Hf O O Hf O O Hf O O O O Hf Hf Hf O O O O O Hf O Hf O O O O O O O O Hf Hf O O O Hf Hf Hf O O O O O O Hf Hf O O Lu O O Ga O O O Ga O Lu Ga O O Lu Lu Ga O O O", "tags": "00010100001101010001111001111001111101100101001000011001000111011110001111212111112121212121211111221211212122221112212222211211122122121222122211111111111111111111", "positions_angstrom": [[9.522, 5.212, 6.503], [1.116, 10.161, 7.714], [8.882, 2.516, 6.496], [1.373, -0.008, 11.756], [2.77, 6.05, 5.671], [7.956, 2.663, 12.735], [8.828, 3.955, 5.72], [6.67, 3.954, 9.069], [2.35, 8.626, 5.789], [1.227, 9.735, 6.124], [0.282, 8.639, 13.081], [2.676, 8.246, 12.3], [7.623, 1.512, 6.229], [4.348, 8.324, 10.142], [9.323, 7.994, 6.443], [3.496, 4.47, 9.215], [2.025, 3.406, 5.408], [4.542, 7.228, 8.954], [2.175, 1.933, 7.459], [2.669, 0.85, 11.302], [8.503, 1.241, 10.557], [0.164, 1.1, 9.301], [2.37, 2.333, 11.881], [5.944, 7.46, 8.135], [6.15, 8.318, 6.755], [3.954, 10.454, 11.796], [9.627, 5.255, 11.31], [10.128, 7.949, 9.576], [2.811, 0.789, 9.698], [8.635, 5.38, 7.871], [1.447, 2.0, 6.002], [7.134, 0.146, 12.505], [6.104, 2.054, 10.963], [7.938, 0.678, 15.725], [10.639, 5.671, 15.96], [1.963, 3.963, 11.764], [1.71, 0.561, 5.281], [4.275, 3.113, 9.504], [5.198, 8.24, 12.69], [3.375, 7.465, 6.239], [9.518, 6.581, 5.661], [7.438, 1.506, 11.748], [7.717, 8.217, 6.335], [4.43, 5.749, 9.538], [3.365, 7.484, 7.864], [2.111, 4.739, 6.385], [1.219, 8.881, 11.785], [8.258, 4.146, 8.846], [6.875, 0.624, 7.396], [3.033, 4.495, 7.68], [9.944, 7.774, 7.949], [6.944, 6.152, 17.277], [2.852, 4.546, 12.972], [5.924, 9.937, 6.848], [8.842, 2.826, 8.094], [9.354, 9.294, 10.037], [4.935, 7.755, 5.784], [0.576, 4.932, 6.883], [10.242, 9.147, 5.755], [1.095, 8.274, 10.286], [9.189, 0.318, 9.459], [5.802, 2.652, 9.512], [5.98, 1.523, 8.388], [9.781, 6.601, 10.393], [4.142, 8.795, 11.667], [8.967, 4.202, 10.273], [6.423, 0.907, 15.279], [1.67, 0.915, 8.611], [10.326, 1.927, 6.125], [8.086, 10.448, 8.241], [2.267, 4.464, 10.254], [8.695, 9.85, 14.993], [8.015, 0.074, 17.242], [1.082, 8.969, 15.691], [1.901, 3.788, 23.453], [1.525, 9.29, 17.66], [8.906, 5.233, 21.923], [3.453, 8.246, 16.646], [8.708, 2.051, 15.547], [10.78, 6.605, 19.181], [0.769, 5.512, 17.499], [10.235, 8.192, 18.07], [7.149, 1.397, 21.447], [10.713, 1.403, 19.316], [1.895, 1.345, 23.39], [6.134, 8.556, 15.993], [3.65, 2.64, 23.03], [1.957, 5.318, 19.747], [7.151, 2.647, 23.034], [1.886, 0.013, 19.637], [5.404, 9.039, 23.45], [3.648, 1.145, 19.084], [10.648, 6.64, 21.432], [3.65, 6.658, 19.383], [8.935, 0.374, 19.804], [2.036, 7.839, 19.071], [10.52, 2.26, 16.322], [5.05, 6.876, 16.637], [7.154, 9.367, 21.636], [8.907, 9.045, 23.448], [7.124, -0.056, 19.036], [3.654, 4.111, 21.638], [4.04, -0.372, 14.746], [6.976, 6.611, 19.323], [10.651, 9.366, 21.626], [2.99, 0.302, 17.218], [3.649, 1.39, 21.442], [8.623, 5.573, 12.516], [5.404, -0.018, 21.928], [10.654, 7.894, 23.016], [1.902, -0.021, 21.915], [10.643, 1.394, 21.436], [9.221, 6.486, 16.06], [7.538, 8.52, 18.845], [8.888, 5.856, 19.592], [8.902, 1.352, 23.399], [5.404, 5.23, 21.926], [9.941, 4.203, 15.674], [3.656, 7.892, 23.02], [7.164, 6.645, 21.441], [3.658, 6.639, 21.437], [3.656, 9.363, 21.629], [5.398, 3.791, 23.458], [10.831, 0.494, 17.495], [2.043, 2.509, 19.339], [1.904, 6.597, 23.385], [5.278, 0.09, 19.897], [2.414, 3.983, 18.021], [7.915, 4.572, 16.217], [8.914, 6.601, 23.398], [7.153, 4.118, 21.644], [5.437, 0.603, 17.616], [8.902, -0.014, 21.921], [1.903, 5.225, 21.919], [4.576, 4.547, 13.929], [5.397, 1.348, 23.403], [1.894, 3.033, 16.33], [5.409, 6.598, 23.396], [8.903, 3.796, 23.454], [10.653, 4.112, 21.634], [3.728, 5.563, 17.654], [7.159, 7.895, 23.026], [10.65, 2.641, 23.026], [1.905, 9.039, 23.44], [5.155, 7.676, 18.595], [2.541, 7.733, 14.584], [6.762, 4.698, 14.703], [6.902, 3.281, 17.228], [5.512, 2.301, 16.637], [0.786, 1.036, 14.727], [5.405, 5.486, 19.876], [4.47, 2.86, 15.125], [10.523, 9.873, 14.441], [1.265, 6.178, 14.986], [8.398, 8.33, 16.809], [4.612, 9.791, 16.512], [4.136, 2.803, 17.988], [5.626, 4.566, 12.351], [6.077, 9.663, 13.914], [2.862, 1.378, 15.178], [7.352, 4.348, 12.859], [4.282, 6.316, 14.868], [0.443, 4.499, 11.934], [10.134, 2.9, 18.192]]}, "run_times": ["melt and quench of 2 cells with the learned potential PET-MAD, 64 runs (164 atoms): 2,019 to 6,539 s each on 4 vCPUs (AMD EPYC, Intel Xeon).", "r²SCAN relaxation, 128 runs (164 atoms): 152 to 1,283 s each on 16 vCPUs (AMD EPYC, Intel Xeon).", "HSE06 single point, 3 runs (164 atoms): 629 to 732 s each on 16 vCPUs (AMD EPYC)."]}